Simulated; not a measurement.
{"material": "amorphous Pr₀.₈Hf₀.₂O₁.₆ on 4H-SiC", "family": "amorphous insulators on GaN and silicon carbide", "design": {"channel": "4H-SiC", "host": "Pr", "guest": "Hf", "share": 0.2, "nitrogen": 0}, "what": "one periodic stack of amorphous Pr₀.₈Hf₀.₂O₁.₆ and 4H-SiC(0001), with two interfaces", "formula": "Hf7Pr28C120H24O68Si120", "method": "Quenched from the melt with the learned potential PET-MAD, and partly relaxed in r²SCAN (our DFT code) with the channel's inner planes held. The barriers use this stack's line-up, HSE06 edges for the channel, and dielectric-dependent PBE0 edges for the vibrating glass. The channel is two mirrored halves, whose backs are capped with hydrogen and face each other across a gap.", "check_against_measurements": {"summary": "Barriers for holes were compared with 18 photoemission values from three groups, mostly of simple oxides on GaN. A change of insulator within one group's values was 0.63 eV off, against 1.03 eV for predicting no change, but among the metal oxides alone it was hardly better than predicting no change. Barriers for electrons failed the same check (1.6 eV off, no better than no change), and oxynitrides, the interface's own dipole and the other properties are unchecked.", "properties": {"barrier for holes": {"bar": "missed, with an error in a change of 0.63 eV, where 0.5 was allowed and predicting no change gives 1.03", "least_change_taken_as_resolved": "0.65 eV"}}, "failed": {"barrier for electrons": "an error in a change of 1.63 eV, against a bar of 0.50 and 1.60 for predicting no change"}}, "known_limit": "Against 12 measured cases on GaN and SiC, ten of this method's conduction edges were within about 0.8 eV, as often high as low. MgO's was about 3 eV too low, and that of an oxide of Al and Ti 1.5 eV too high. So a change in the barrier for electrons between insulators was no better than predicting none. Where our DFT code holds a lanthanide's 4f shell in the core, it uses pslibrary's PAW files with an added f projector. That projector was set by agreement with VASP, so a repeat in VASP isn't wholly independent.", "caveats": ["The learned potential treated Pr as La. DFT has Pr with its 4f shell in the core, so the edges leave out any 4f levels.", "By our own rule, a cell is partly crystallised if its cations' strongest Bragg peak is over half a perfect crystal's. Glassy ones have 0.15 to 0.4 of it, and some lie between.", "The hybrid's gaps of these glasses can miss those of real films by about 2 eV either way. Silica's is 9.9 eV against a measured 8.9 (Afanas'ev and Stesmans, 2000), and MgO's barriers on GaN are 2.3 eV for holes and 0.1 for electrons, against a measured 1.2 and 2.8 (Supardan and colleagues, 2019)."], "caution": "Some of these results are doubtful; see the notes after them.", "quench_ps": 13.8, "partly_crystallised": false, "strongest_bragg_peak_of_the_cations": 0.437, "barriers_ev": {"electrons": 0.235, "holes": 1.87}, "r2scan_gap_at_one_k_point_ev": 1.628, "largest_force_left_ev_angstrom": 0.066, "structure_from_learned_potential": {"lattice_angstrom": [[9.228, 5.328, 0.0], [-9.228, 5.328, 0.0], [0.0, 0.0, 45.974]], "sites_fractional": [["Si", 0.0068, 0.5067, 0.5957], ["Si", 0.1696, 0.8351, 0.5978], ["Si", 1.0, 0.0085, 0.5959], ["Si", 0.1671, 0.3361, 0.5915], ["Si", 0.3351, 0.6663, 0.5957], ["Si", 0.3308, 0.1687, 0.5963], ["Si", 0.4937, 0.4943, 0.5961], ["Si", 0.6671, 0.8318, 0.5967], ["Si", 0.5022, 0.0009, 0.5979], ["Si", 0.6652, 0.3346, 0.5975], ["Si", 0.8322, 0.6661, 0.5991], ["Si", 0.8365, 0.1736, 0.5974], ["C", 0.1705, 0.6715, 0.5819], ["C", 0.3351, 0.0019, 0.5836], ["C", 0.1668, 0.1682, 0.5809], ["C", 0.334, 0.5016, 0.5808], ["C", 0.5019, 0.835, 0.5829], ["C", 0.4992, 0.3321, 0.5823], ["C", 0.6653, 0.6638, 0.5834], ["C", 0.8315, 0.003, 0.5828], ["C", 0.6674, 0.1686, 0.5835], ["C", 0.8345, 0.5017, 0.5836], ["C", 0.9999, 0.836, 0.5845], ["C", 0.9997, 0.3365, 0.5816], ["Si", 0.1674, 0.668, 0.5413], ["Si", 0.3338, 0.0001, 0.5421], ["Si", 0.1668, 0.1668, 0.5405], ["Si", 0.3335, 0.5002, 0.5405], ["Si", 0.5005, 0.834, 0.5418], ["Si", 0.5001, 0.333, 0.5415], ["Si", 0.6667, 0.666, 0.542], ["Si", 0.8325, 0.0004, 0.5417], ["Si", 0.6666, 0.1668, 0.5421], ["Si", 0.8332, 0.5005, 0.5421], ["Si", 0.9997, 0.8334, 0.5424], ["Si", 0.9997, 0.3336, 0.5409], ["C", 0.1667, 0.5, 0.5277], ["C", 0.3333, 0.8333, 0.5277], ["C", 0.1667, 1.0, 0.5277], ["C", 0.3333, 0.3333, 0.5277], ["C", 0.5, 0.6667, 0.5277], ["C", 0.5, 0.1667, 0.5277], ["C", 0.6667, 0.5, 0.5277], ["C", 0.8333, 0.8333, 0.5277], ["C", 0.6667, 1.0, 0.5277], ["C", 0.8333, 0.3333, 0.5277], ["C", 0.0, 0.6667, 0.5277], ["C", 0.0, 0.1667, 0.5277], ["Si", 0.1667, 0.5, 0.4865], ["Si", 0.3333, 0.8333, 0.4865], ["Si", 0.1667, 1.0, 0.4865], ["Si", 0.3333, 0.3333, 0.4865], ["Si", 0.5, 0.6667, 0.4865], ["Si", 0.5, 0.1667, 0.4865], ["Si", 0.6667, 0.5, 0.4865], ["Si", 0.8333, 0.8333, 0.4865], ["Si", 0.6667, 1.0, 0.4865], ["Si", 0.8333, 0.3333, 0.4865], ["Si", 0.0, 0.6667, 0.4865], ["Si", 0.0, 0.1667, 0.4865], ["C", 0.1667, 0.6667, 0.4728], ["C", 0.3333, 0.0, 0.4728], ["C", 0.1667, 0.1667, 0.4728], ["C", 0.3333, 0.5, 0.4728], ["C", 0.5, 0.8333, 0.4728], ["C", 0.5, 0.3333, 0.4728], ["C", 0.6667, 0.6667, 0.4728], ["C", 0.8333, 0.0, 0.4728], ["C", 0.6667, 0.1667, 0.4728], ["C", 0.8333, 0.5, 0.4728], ["C", 0.0, 0.8333, 0.4728], ["C", 0.0, 0.3333, 0.4728], ["Si", 0.1667, 0.6667, 0.4318], ["Si", 0.3333, 0.0, 0.4318], ["Si", 0.1667, 0.1667, 0.4318], ["Si", 0.3333, 0.5, 0.4318], ["Si", 0.5, 0.8333, 0.4318], ["Si", 0.5, 0.3333, 0.4318], ["Si", 0.6667, 0.6667, 0.4318], ["Si", 0.8333, 0.0, 0.4318], ["Si", 0.6667, 0.1667, 0.4318], ["Si", 0.8333, 0.5, 0.4318], ["Si", 0.0, 0.8333, 0.4318], ["Si", 0.0, 0.3333, 0.4318], ["C", 1.0, 0.5, 0.4182], ["C", 0.1667, 0.8333, 0.4182], ["C", 0.0, 0.0, 0.4182], ["C", 0.1667, 0.3333, 0.4182], ["C", 0.3333, 0.6667, 0.4182], ["C", 0.3333, 0.1667, 0.4182], ["C", 0.5, 0.5, 0.4182], ["C", 0.6667, 0.8333, 0.4182], ["C", 0.5, 1.0, 0.4182], ["C", 0.6667, 0.3333, 0.4182], ["C", 0.8333, 0.6667, 0.4182], ["C", 0.8333, 0.1667, 0.4182], ["Si", 1.0, 0.5, 0.377], ["Si", 0.1667, 0.8333, 0.377], ["Si", 0.0, 0.0, 0.377], ["Si", 0.1667, 0.3333, 0.377], ["Si", 0.3333, 0.6667, 0.377], ["Si", 0.3333, 0.1667, 0.377], ["Si", 0.5, 0.5, 0.377], ["Si", 0.6667, 0.8333, 0.377], ["Si", 0.5, 1.0, 0.377], ["Si", 0.6667, 0.3333, 0.377], ["Si", 0.8333, 0.6667, 0.377], ["Si", 0.8333, 0.1667, 0.377], ["C", 0.1667, 0.6667, 0.3633], ["C", 0.3333, 0.0, 0.3633], ["C", 0.1667, 0.1667, 0.3633], ["C", 0.3333, 0.5, 0.3633], ["C", 0.5, 0.8333, 0.3633], ["C", 0.5, 0.3333, 0.3633], ["C", 0.6667, 0.6667, 0.3633], ["C", 0.8333, 0.0, 0.3633], ["C", 0.6667, 0.1667, 0.3633], ["C", 0.8333, 0.5, 0.3633], ["C", 0.0, 0.8333, 0.3633], ["C", 0.0, 0.3333, 0.3633], ["H", 0.1667, 0.6667, 0.34], ["H", 0.3333, 0.0, 0.34], ["H", 0.1667, 0.1667, 0.34], ["H", 0.3333, 0.5, 0.34], ["H", 0.5, 0.8333, 0.34], ["H", 0.5, 0.3333, 0.34], ["H", 0.6667, 0.6667, 0.34], ["H", 0.8333, 0.0, 0.34], ["H", 0.6667, 0.1667, 0.34], ["H", 0.8333, 0.5, 0.34], ["H", 0.0, 0.8333, 0.34], ["H", 0.0, 0.3333, 0.34], ["Si", 0.9969, 0.5016, 0.9993], ["Si", 0.1666, 0.8327, 0.9981], ["Si", 0.9982, 0.0062, 0.9999], ["Si", 0.1664, 0.3358, 0.9992], ["Si", 0.3363, 0.6681, 0.9995], ["Si", 0.3306, 0.1672, 0.9986], ["Si", 0.4979, 0.4999, 0.9983], ["Si", 0.6696, 0.8382, 0.0003], ["Si", 0.501, 0.9971, 0.0007], ["Si", 0.6622, 0.3285, 0.0002], ["Si", 0.8322, 0.6681, 0.9977], ["Si", 0.8322, 0.1674, 0.0027], ["C", 0.1669, 0.667, 0.0129], ["C", 0.3325, 0.0006, 0.0127], ["C", 0.1666, 0.1695, 0.0136], ["C", 0.333, 0.5003, 0.0134], ["C", 0.5005, 0.832, 0.0145], ["C", 0.4974, 0.3332, 0.0131], ["C", 0.6657, 0.6668, 0.0125], ["C", 0.8335, 0.002, 0.0152], ["C", 0.6652, 0.1657, 0.0149], ["C", 0.83, 0.5002, 0.013], ["C", 0.9995, 0.8355, 0.0122], ["C", 0.0009, 0.3366, 0.0135], ["Si", 0.1668, 0.6669, 0.0542], ["Si", 0.3328, 0.0001, 0.0541], ["Si", 0.167, 0.1673, 0.0545], ["Si", 0.3334, 0.5, 0.0544], ["Si", 0.4999, 0.8327, 0.0549], ["Si", 0.4993, 0.3334, 0.0543], ["Si", 0.6664, 0.6662, 0.054], ["Si", 0.8333, 0.0004, 0.0554], ["Si", 0.6667, 0.1665, 0.0553], ["Si", 0.8327, 0.5005, 0.0542], ["Si", 0.9999, 0.8335, 0.0538], ["Si", 0.0001, 0.3337, 0.0547], ["C", 0.1667, 0.5, 0.0683], ["C", 0.3333, 0.8333, 0.0683], ["C", 0.1667, 1.0, 0.0683], ["C", 0.3333, 0.3333, 0.0683], ["C", 0.5, 0.6667, 0.0683], ["C", 0.5, 0.1667, 0.0683], ["C", 0.6667, 0.5, 0.0683], ["C", 0.8333, 0.8333, 0.0683], ["C", 0.6667, 1.0, 0.0683], ["C", 0.8333, 0.3333, 0.0683], ["C", 0.0, 0.6667, 0.0683], ["C", 0.0, 0.1667, 0.0683], ["Si", 0.1667, 0.5, 0.1095], ["Si", 0.3333, 0.8333, 0.1095], ["Si", 0.1667, 1.0, 0.1095], ["Si", 0.3333, 0.3333, 0.1095], ["Si", 0.5, 0.6667, 0.1095], ["Si", 0.5, 0.1667, 0.1095], ["Si", 0.6667, 0.5, 0.1095], ["Si", 0.8333, 0.8333, 0.1095], ["Si", 0.6667, 1.0, 0.1095], ["Si", 0.8333, 0.3333, 0.1095], ["Si", 0.0, 0.6667, 0.1095], ["Si", 0.0, 0.1667, 0.1095], ["C", 0.1667, 0.6667, 0.1233], ["C", 0.3333, 0.0, 0.1233], ["C", 0.1667, 0.1667, 0.1233], ["C", 0.3333, 0.5, 0.1233], ["C", 0.5, 0.8333, 0.1233], ["C", 0.5, 0.3333, 0.1233], ["C", 0.6667, 0.6667, 0.1233], ["C", 0.8333, 0.0, 0.1233], ["C", 0.6667, 0.1667, 0.1233], ["C", 0.8333, 0.5, 0.1233], ["C", 0.0, 0.8333, 0.1233], ["C", 0.0, 0.3333, 0.1233], ["Si", 0.1667, 0.6667, 0.1643], ["Si", 0.3333, 0.0, 0.1643], ["Si", 0.1667, 0.1667, 0.1643], ["Si", 0.3333, 0.5, 0.1643], ["Si", 0.5, 0.8333, 0.1643], ["Si", 0.5, 0.3333, 0.1643], ["Si", 0.6667, 0.6667, 0.1643], ["Si", 0.8333, 0.0, 0.1643], ["Si", 0.6667, 0.1667, 0.1643], ["Si", 0.8333, 0.5, 0.1643], ["Si", 0.0, 0.8333, 0.1643], ["Si", 0.0, 0.3333, 0.1643], ["C", 1.0, 0.5, 0.1779], ["C", 0.1667, 0.8333, 0.1779], ["C", 0.0, 0.0, 0.1779], ["C", 0.1667, 0.3333, 0.1779], ["C", 0.3333, 0.6667, 0.1779], ["C", 0.3333, 0.1667, 0.1779], ["C", 0.5, 0.5, 0.1779], ["C", 0.6667, 0.8333, 0.1779], ["C", 0.5, 1.0, 0.1779], ["C", 0.6667, 0.3333, 0.1779], ["C", 0.8333, 0.6667, 0.1779], ["C", 0.8333, 0.1667, 0.1779], ["Si", 1.0, 0.5, 0.2191], ["Si", 0.1667, 0.8333, 0.2191], ["Si", 0.0, 0.0, 0.2191], ["Si", 0.1667, 0.3333, 0.2191], ["Si", 0.3333, 0.6667, 0.2191], ["Si", 0.3333, 0.1667, 0.2191], ["Si", 0.5, 0.5, 0.2191], ["Si", 0.6667, 0.8333, 0.2191], ["Si", 0.5, 1.0, 0.2191], ["Si", 0.6667, 0.3333, 0.2191], ["Si", 0.8333, 0.6667, 0.2191], ["Si", 0.8333, 0.1667, 0.2191], ["C", 0.1667, 0.6667, 0.2328], ["C", 0.3333, 0.0, 0.2328], ["C", 0.1667, 0.1667, 0.2328], ["C", 0.3333, 0.5, 0.2328], ["C", 0.5, 0.8333, 0.2328], ["C", 0.5, 0.3333, 0.2328], ["C", 0.6667, 0.6667, 0.2328], ["C", 0.8333, 0.0, 0.2328], ["C", 0.6667, 0.1667, 0.2328], ["C", 0.8333, 0.5, 0.2328], ["C", 0.0, 0.8333, 0.2328], ["C", 0.0, 0.3333, 0.2328], ["H", 0.1667, 0.6667, 0.2561], ["H", 0.3333, 0.0, 0.2561], ["H", 0.1667, 0.1667, 0.2561], ["H", 0.3333, 0.5, 0.2561], ["H", 0.5, 0.8333, 0.2561], ["H", 0.5, 0.3333, 0.2561], ["H", 0.6667, 0.6667, 0.2561], ["H", 0.8333, 0.0, 0.2561], ["H", 0.6667, 0.1667, 0.2561], ["H", 0.8333, 0.5, 0.2561], ["H", 0.0, 0.8333, 0.2561], ["H", 0.0, 0.3333, 0.2561], ["O", 0.2321, 0.9275, 0.9052], ["O", 0.4845, 0.4946, 0.9625], ["O", 0.6928, 0.9613, 0.7176], ["Pr", 0.7047, 0.0059, 0.6653], ["Pr", 0.6694, 0.1582, 0.7362], ["Pr", 0.2329, 0.855, 0.8606], ["O", 0.9848, 0.4141, 0.9116], ["O", 0.482, 0.2244, 0.7364], ["O", 0.2356, 0.0428, 0.6879], ["O", 0.3144, 0.1713, 0.6313], ["O", 0.0267, 0.515, 0.6306], ["O", 0.5087, 0.0018, 0.6339], ["O", 0.9339, 0.6693, 0.8992], ["O", 0.4663, 0.4736, 0.6309], ["O", 0.0424, 0.9072, 0.8477], ["O", 0.7269, 0.4677, 0.8542], ["Pr", 0.4675, 0.0663, 0.8027], ["O", 0.9892, 0.4996, 0.964], ["Hf", 0.3171, 0.3295, 0.9344], ["O", 0.2829, 0.3507, 0.8528], ["O", 0.1658, 0.8268, 0.9626], ["O", 0.4827, 0.3227, 0.9127], ["O", 0.8393, 0.9599, 0.8967], ["O", 0.0098, 0.6101, 0.8206], ["Pr", 0.9166, 0.1814, 0.933], ["O", 0.4219, 0.8474, 0.8253], ["O", 0.6589, 0.3339, 0.6331], ["O", 0.3693, 0.3953, 0.6967], ["O", 0.0161, 0.9022, 0.7377], ["O", 0.2315, 0.9091, 0.7854], ["O", 0.7118, 0.239, 0.7881], ["O", 0.3751, 0.5676, 0.8173], ["Pr", 0.217, 0.6626, 0.7945], ["O", 0.5367, 0.6338, 0.7437], ["O", 0.6988, 0.2107, 0.6869], ["Pr", 0.1673, 0.2835, 0.6589], ["O", 0.4277, 0.9371, 0.7057], ["Hf", 0.3522, 0.5601, 0.8643], ["O", 0.3128, 0.3445, 0.7588], ["O", 0.3342, 0.5025, 0.9086], ["O", 0.1265, 0.4081, 0.7863], ["Pr", 0.4873, 0.3122, 0.8625], ["Pr", 0.152, 0.4053, 0.7325], ["Pr", 0.6069, 0.7875, 0.7995], ["Pr", 0.943, 0.4523, 0.8641], ["O", 0.1127, 0.153, 0.8092], ["Pr", 0.8636, 0.4307, 0.6657], ["O", 0.4646, 0.3222, 0.8092], ["O", 0.1649, 0.3371, 0.9634], ["O", 0.9968, 0.113, 0.6909], ["Hf", 0.2871, 0.3523, 0.8028], ["O", 0.2674, 0.6628, 0.7407], ["O", 0.3239, 0.1725, 0.9628], ["O", 0.6718, 0.8271, 0.6322], ["Pr", 0.6411, 0.9903, 0.8709], ["O", 0.109, 0.4465, 0.6838], ["O", 0.5635, 0.681, 0.8709], ["O", 0.1749, 0.8326, 0.6333], ["O", 0.7627, 0.9602, 0.8308], ["Pr", 0.047, 0.1245, 0.8628], ["O", 0.6516, 0.3072, 0.9653], ["Pr", 0.0239, 0.8909, 0.6636], ["O", 0.9218, 0.2031, 0.7425], ["Pr", 0.788, 0.4659, 0.9312], ["Pr", 0.9022, 0.1791, 0.7972], ["O", 0.7042, 0.1687, 0.9074], ["O", 0.5206, 0.9247, 0.7649], ["Pr", 0.4604, 0.1507, 0.6661], ["Hf", 0.8696, 0.6833, 0.7226], ["O", 0.8508, 0.1936, 0.6328], ["Pr", 0.2473, 0.7002, 0.6685], ["O", 0.347, 0.6707, 0.964], ["Hf", 0.4829, 0.418, 0.731], ["Pr", 0.2699, 0.9767, 0.7327], ["Pr", 0.9964, 0.8784, 0.794], ["Pr", 0.0288, 0.8918, 0.9305], ["O", 0.8341, 0.6676, 0.9619], ["O", 0.4581, 0.0883, 0.8546], ["O", 0.1393, 0.1811, 0.9121], ["Pr", 0.8057, 0.7315, 0.8635], ["O", 0.4744, 0.7267, 0.6863], ["O", 0.8825, 0.6272, 0.7628], ["O", 0.3385, 0.6527, 0.6304], ["O", 0.7625, 0.6978, 0.8131], ["O", 0.6858, 0.8554, 0.9655], ["Hf", 0.4806, 0.7856, 0.7283], ["Pr", 0.5501, 0.7219, 0.9294], ["O", 0.6829, 0.5066, 0.7081], ["O", 0.8144, 0.8107, 0.6979], ["Pr", 0.4636, 0.0802, 0.9283], ["O", 0.2011, 0.6168, 0.8696], ["O", 0.9268, 0.2451, 0.8482], ["Pr", 0.5991, 0.6209, 0.6664], ["O", 0.9899, 0.0235, 0.965], ["O", 0.51, 0.9902, 0.9662], ["O", 0.0079, 0.0403, 0.6307], ["Hf", 0.8926, 0.002, 0.7275], ["O", 0.8293, 0.6641, 0.635], ["Pr", 0.7555, 0.4808, 0.8012], ["O", 0.4528, 0.843, 0.9037], ["O", 0.8366, 0.949, 0.7717], ["O", 0.0056, 0.6749, 0.695], ["Pr", 0.1825, 0.6382, 0.9285]]}, "structure_after_r2scan": {"lattice_angstrom": [[9.228, 5.328, 0.0], [-9.228, 5.328, 0.0], [0.0, 0.0, 45.974]], "sites_fractional": [["Si", 0.0078, 0.5079, 0.5963], ["Si", 0.1718, 0.8349, 0.5984], ["Si", 0.9987, 0.005, 0.5965], ["Si", 0.168, 0.3361, 0.5865], ["Si", 0.3354, 0.6669, 0.5956], ["Si", 0.335, 0.1683, 0.5964], ["Si", 0.4947, 0.4927, 0.5965], ["Si", 0.666, 0.8289, 0.5973], ["Si", 0.505, 0.9985, 0.5974], ["Si", 0.6649, 0.3322, 0.5977], ["Si", 0.8317, 0.6643, 0.5993], ["Si", 0.8359, 0.1722, 0.5971], ["C", 0.1707, 0.6712, 0.5821], ["C", 0.3366, 0.0011, 0.5838], ["C", 0.1674, 0.1673, 0.5818], ["C", 0.3351, 0.5011, 0.5808], ["C", 0.5026, 0.833, 0.5826], ["C", 0.5005, 0.3319, 0.5823], ["C", 0.6653, 0.6625, 0.5837], ["C", 0.8317, 0.0014, 0.5833], ["C", 0.6684, 0.168, 0.5831], ["C", 0.8347, 0.5001, 0.5841], ["C", 0.001, 0.835, 0.585], ["C", 0.001, 0.3366, 0.5819], ["Si", 0.1674, 0.6685, 0.5415], ["Si", 0.3345, 0.9999, 0.5422], ["Si", 0.1669, 0.166, 0.5402], ["Si", 0.3345, 0.501, 0.54], ["Si", 0.5006, 0.8339, 0.5417], ["Si", 0.5009, 0.3329, 0.5416], ["Si", 0.6668, 0.6656, 0.5422], ["Si", 0.8318, 0.9994, 0.542], ["Si", 0.6664, 0.1664, 0.542], ["Si", 0.8332, 0.5005, 0.5424], ["Si", 0.9995, 0.8327, 0.5427], ["Si", 0.9991, 0.3338, 0.5403], ["C", 0.1667, 0.5, 0.5277], ["C", 0.3333, 0.8333, 0.5277], ["C", 0.1667, 1.0, 0.5277], ["C", 0.3333, 0.3333, 0.5277], ["C", 0.5, 0.6667, 0.5277], ["C", 0.5, 0.1667, 0.5277], ["C", 0.6667, 0.5, 0.5277], ["C", 0.8333, 0.8333, 0.5277], ["C", 0.6667, 1.0, 0.5277], ["C", 0.8333, 0.3333, 0.5277], ["C", 0.0, 0.6667, 0.5277], ["C", 0.0, 0.1667, 0.5277], ["Si", 0.1667, 0.5, 0.4865], ["Si", 0.3333, 0.8333, 0.4865], ["Si", 0.1667, 1.0, 0.4865], ["Si", 0.3333, 0.3333, 0.4865], ["Si", 0.5, 0.6667, 0.4865], ["Si", 0.5, 0.1667, 0.4865], ["Si", 0.6667, 0.5, 0.4865], ["Si", 0.8333, 0.8333, 0.4865], ["Si", 0.6667, 1.0, 0.4865], ["Si", 0.8333, 0.3333, 0.4865], ["Si", 0.0, 0.6667, 0.4865], ["Si", 0.0, 0.1667, 0.4865], ["C", 0.1667, 0.6667, 0.4728], ["C", 0.3333, 0.0, 0.4728], ["C", 0.1667, 0.1667, 0.4728], ["C", 0.3333, 0.5, 0.4728], ["C", 0.5, 0.8333, 0.4728], ["C", 0.5, 0.3333, 0.4728], ["C", 0.6667, 0.6667, 0.4728], ["C", 0.8333, 0.0, 0.4728], ["C", 0.6667, 0.1667, 0.4728], ["C", 0.8333, 0.5, 0.4728], ["C", 0.0, 0.8333, 0.4728], ["C", 0.0, 0.3333, 0.4728], ["Si", 0.1667, 0.6667, 0.4318], ["Si", 0.3333, 0.0, 0.4318], ["Si", 0.1667, 0.1667, 0.4318], ["Si", 0.3333, 0.5, 0.4318], ["Si", 0.5, 0.8333, 0.4318], ["Si", 0.5, 0.3333, 0.4318], ["Si", 0.6667, 0.6667, 0.4318], ["Si", 0.8333, 0.0, 0.4318], ["Si", 0.6667, 0.1667, 0.4318], ["Si", 0.8333, 0.5, 0.4318], ["Si", 0.0, 0.8333, 0.4318], ["Si", 0.0, 0.3333, 0.4318], ["C", 1.0, 0.5, 0.4182], ["C", 0.1667, 0.8333, 0.4182], ["C", 0.0, 0.0, 0.4182], ["C", 0.1667, 0.3333, 0.4182], ["C", 0.3333, 0.6667, 0.4182], ["C", 0.3333, 0.1667, 0.4182], ["C", 0.5, 0.5, 0.4182], ["C", 0.6667, 0.8333, 0.4182], ["C", 0.5, 1.0, 0.4182], ["C", 0.6667, 0.3333, 0.4182], ["C", 0.8333, 0.6667, 0.4182], ["C", 0.8333, 0.1667, 0.4182], ["Si", 1.0, 0.5, 0.377], ["Si", 0.1667, 0.8333, 0.377], ["Si", 0.0, 0.0, 0.377], ["Si", 0.1667, 0.3333, 0.377], ["Si", 0.3333, 0.6667, 0.377], ["Si", 0.3333, 0.1667, 0.377], ["Si", 0.5, 0.5, 0.377], ["Si", 0.6667, 0.8333, 0.377], ["Si", 0.5, 1.0, 0.377], ["Si", 0.6667, 0.3333, 0.377], ["Si", 0.8333, 0.6667, 0.377], ["Si", 0.8333, 0.1667, 0.377], ["C", 0.1667, 0.6667, 0.3633], ["C", 0.3333, 0.0, 0.3633], ["C", 0.1667, 0.1667, 0.3633], ["C", 0.3333, 0.5, 0.3633], ["C", 0.5, 0.8333, 0.3633], ["C", 0.5, 0.3333, 0.3633], ["C", 0.6667, 0.6667, 0.3633], ["C", 0.8333, 0.0, 0.3633], ["C", 0.6667, 0.1667, 0.3633], ["C", 0.8333, 0.5, 0.3633], ["C", 0.0, 0.8333, 0.3633], ["C", 0.0, 0.3333, 0.3633], ["H", 0.1667, 0.6667, 0.34], ["H", 0.3333, 0.0, 0.34], ["H", 0.1667, 0.1667, 0.34], ["H", 0.3333, 0.5, 0.34], ["H", 0.5, 0.8333, 0.34], ["H", 0.5, 0.3333, 0.34], ["H", 0.6667, 0.6667, 0.34], ["H", 0.8333, 0.0, 0.34], ["H", 0.6667, 0.1667, 0.34], ["H", 0.8333, 0.5, 0.34], ["H", 0.0, 0.8333, 0.34], ["H", 0.0, 0.3333, 0.34], ["Si", 0.9974, 0.5022, 0.9991], ["Si", 0.1655, 0.8305, 0.9985], ["Si", 0.9989, 0.0045, 0.9995], ["Si", 0.167, 0.3322, 0.9989], ["Si", 0.3357, 0.6664, 0.9991], ["Si", 0.3308, 0.1648, 0.9985], ["Si", 0.4968, 0.4981, 0.9981], ["Si", 0.6669, 0.8356, 0.9998], ["Si", 0.4982, 0.9937, 0.0006], ["Si", 0.6618, 0.3288, 0.9998], ["Si", 0.8314, 0.6664, 0.997], ["Si", 0.8298, 0.1652, 0.0092], ["C", 0.1667, 0.6653, 0.0129], ["C", 0.3317, 0.9988, 0.0127], ["C", 0.1664, 0.1672, 0.0134], ["C", 0.3315, 0.4983, 0.013], ["C", 0.4995, 0.8304, 0.0144], ["C", 0.4972, 0.332, 0.0128], ["C", 0.6651, 0.6655, 0.012], ["C", 0.8327, 0.9998, 0.015], ["C", 0.663, 0.1644, 0.0149], ["C", 0.8301, 0.4991, 0.0127], ["C", 0.9983, 0.8341, 0.012], ["C", 0.9996, 0.3341, 0.0127], ["Si", 0.1668, 0.6669, 0.0541], ["Si", 0.3323, 0.9994, 0.054], ["Si", 0.1676, 0.1668, 0.0543], ["Si", 0.3336, 0.4996, 0.0541], ["Si", 0.4992, 0.8317, 0.0548], ["Si", 0.4993, 0.3336, 0.0541], ["Si", 0.6658, 0.6656, 0.0537], ["Si", 0.833, 0.999, 0.056], ["Si", 0.6652, 0.1661, 0.056], ["Si", 0.8326, 0.5008, 0.054], ["Si", 0.9999, 0.8334, 0.0537], ["Si", 0.0009, 0.3342, 0.0553], ["C", 0.1667, 0.5, 0.0683], ["C", 0.3333, 0.8333, 0.0683], ["C", 0.1667, 1.0, 0.0683], ["C", 0.3333, 0.3333, 0.0683], ["C", 0.5, 0.6667, 0.0683], ["C", 0.5, 0.1667, 0.0683], ["C", 0.6667, 0.5, 0.0683], ["C", 0.8333, 0.8333, 0.0683], ["C", 0.6667, 1.0, 0.0683], ["C", 0.8333, 0.3333, 0.0683], ["C", 0.0, 0.6667, 0.0683], ["C", 0.0, 0.1667, 0.0683], ["Si", 0.1667, 0.5, 0.1095], ["Si", 0.3333, 0.8333, 0.1095], ["Si", 0.1667, 1.0, 0.1095], ["Si", 0.3333, 0.3333, 0.1095], ["Si", 0.5, 0.6667, 0.1095], ["Si", 0.5, 0.1667, 0.1095], ["Si", 0.6667, 0.5, 0.1095], ["Si", 0.8333, 0.8333, 0.1095], ["Si", 0.6667, 1.0, 0.1095], ["Si", 0.8333, 0.3333, 0.1095], ["Si", 0.0, 0.6667, 0.1095], ["Si", 0.0, 0.1667, 0.1095], ["C", 0.1667, 0.6667, 0.1233], ["C", 0.3333, 0.0, 0.1233], ["C", 0.1667, 0.1667, 0.1233], ["C", 0.3333, 0.5, 0.1233], ["C", 0.5, 0.8333, 0.1233], ["C", 0.5, 0.3333, 0.1233], ["C", 0.6667, 0.6667, 0.1233], ["C", 0.8333, 0.0, 0.1233], ["C", 0.6667, 0.1667, 0.1233], ["C", 0.8333, 0.5, 0.1233], ["C", 0.0, 0.8333, 0.1233], ["C", 0.0, 0.3333, 0.1233], ["Si", 0.1667, 0.6667, 0.1643], ["Si", 0.3333, 0.0, 0.1643], ["Si", 0.1667, 0.1667, 0.1643], ["Si", 0.3333, 0.5, 0.1643], ["Si", 0.5, 0.8333, 0.1643], ["Si", 0.5, 0.3333, 0.1643], ["Si", 0.6667, 0.6667, 0.1643], ["Si", 0.8333, 0.0, 0.1643], ["Si", 0.6667, 0.1667, 0.1643], ["Si", 0.8333, 0.5, 0.1643], ["Si", 0.0, 0.8333, 0.1643], ["Si", 0.0, 0.3333, 0.1643], ["C", 1.0, 0.5, 0.1779], ["C", 0.1667, 0.8333, 0.1779], ["C", 0.0, 0.0, 0.1779], ["C", 0.1667, 0.3333, 0.1779], ["C", 0.3333, 0.6667, 0.1779], ["C", 0.3333, 0.1667, 0.1779], ["C", 0.5, 0.5, 0.1779], ["C", 0.6667, 0.8333, 0.1779], ["C", 0.5, 1.0, 0.1779], ["C", 0.6667, 0.3333, 0.1779], ["C", 0.8333, 0.6667, 0.1779], ["C", 0.8333, 0.1667, 0.1779], ["Si", 1.0, 0.5, 0.2191], ["Si", 0.1667, 0.8333, 0.2191], ["Si", 0.0, 0.0, 0.2191], ["Si", 0.1667, 0.3333, 0.2191], ["Si", 0.3333, 0.6667, 0.2191], ["Si", 0.3333, 0.1667, 0.2191], ["Si", 0.5, 0.5, 0.2191], ["Si", 0.6667, 0.8333, 0.2191], ["Si", 0.5, 1.0, 0.2191], ["Si", 0.6667, 0.3333, 0.2191], ["Si", 0.8333, 0.6667, 0.2191], ["Si", 0.8333, 0.1667, 0.2191], ["C", 0.1667, 0.6667, 0.2328], ["C", 0.3333, 0.0, 0.2328], ["C", 0.1667, 0.1667, 0.2328], ["C", 0.3333, 0.5, 0.2328], ["C", 0.5, 0.8333, 0.2328], ["C", 0.5, 0.3333, 0.2328], ["C", 0.6667, 0.6667, 0.2328], ["C", 0.8333, 0.0, 0.2328], ["C", 0.6667, 0.1667, 0.2328], ["C", 0.8333, 0.5, 0.2328], ["C", 0.0, 0.8333, 0.2328], ["C", 0.0, 0.3333, 0.2328], ["H", 0.1667, 0.6667, 0.2561], ["H", 0.3333, 0.0, 0.2561], ["H", 0.1667, 0.1667, 0.2561], ["H", 0.3333, 0.5, 0.2561], ["H", 0.5, 0.8333, 0.2561], ["H", 0.5, 0.3333, 0.2561], ["H", 0.6667, 0.6667, 0.2561], ["H", 0.8333, 0.0, 0.2561], ["H", 0.6667, 0.1667, 0.2561], ["H", 0.8333, 0.5, 0.2561], ["H", 0.0, 0.8333, 0.2561], ["H", 0.0, 0.3333, 0.2561], ["O", 0.2372, 0.9089, 0.9072], ["O", 0.4827, 0.4915, 0.9622], ["O", 0.6864, 0.9446, 0.7166], ["Pr", 0.7339, 0.0116, 0.6646], ["Pr", 0.6697, 0.1425, 0.7366], ["Pr", 0.2467, 0.8556, 0.8609], ["O", 0.9969, 0.4164, 0.9113], ["O", 0.487, 0.2172, 0.7389], ["O", 0.2315, 0.0618, 0.6869], ["O", 0.3199, 0.1699, 0.6315], ["O", 0.0275, 0.5168, 0.6311], ["O", 0.5178, 0.996, 0.6331], ["O", 0.933, 0.6665, 0.9002], ["O", 0.4627, 0.4692, 0.631], ["O", 0.0524, 0.8999, 0.8476], ["O", 0.7402, 0.4628, 0.8545], ["Pr", 0.4693, 0.0638, 0.802], ["O", 0.9947, 0.499, 0.9637], ["Hf", 0.3192, 0.3257, 0.9344], ["O", 0.2859, 0.343, 0.8532], ["O", 0.1624, 0.8205, 0.9631], ["O", 0.477, 0.3112, 0.9119], ["O", 0.8459, 0.9632, 0.8971], ["O", 0.0136, 0.604, 0.8193], ["Pr", 0.9326, 0.1767, 0.9311], ["O", 0.4351, 0.8482, 0.8251], ["O", 0.6546, 0.3265, 0.6335], ["O", 0.3686, 0.387, 0.6989], ["O", 0.0132, 0.8896, 0.7369], ["O", 0.2353, 0.9043, 0.784], ["O", 0.716, 0.2268, 0.7879], ["O", 0.3843, 0.5634, 0.8176], ["Pr", 0.2265, 0.6587, 0.795], ["O", 0.5371, 0.626, 0.7448], ["O", 0.6931, 0.1949, 0.6869], ["Pr", 0.1816, 0.2524, 0.6633], ["O", 0.4037, 0.9155, 0.7055], ["Hf", 0.358, 0.5523, 0.8652], ["O", 0.3128, 0.3323, 0.7591], ["O", 0.3309, 0.5, 0.9095], ["O", 0.1291, 0.3978, 0.7881], ["Pr", 0.4984, 0.3141, 0.8619], ["Pr", 0.1557, 0.396, 0.7334], ["Pr", 0.6126, 0.7835, 0.8001], ["Pr", 0.9548, 0.4496, 0.8635], ["O", 0.1169, 0.1428, 0.809], ["Pr", 0.8553, 0.4156, 0.6652], ["O", 0.4715, 0.3153, 0.809], ["O", 0.1622, 0.3283, 0.9631], ["O", 0.9772, 0.0895, 0.6898], ["Hf", 0.2902, 0.3447, 0.8032], ["O", 0.2647, 0.6445, 0.7434], ["O", 0.3247, 0.168, 0.9625], ["O", 0.6712, 0.8217, 0.6329], ["Pr", 0.6577, 0.0017, 0.8708], ["O", 0.1069, 0.4253, 0.6841], ["O", 0.5682, 0.6524, 0.8737], ["O", 0.1798, 0.8336, 0.6343], ["O", 0.779, 0.9475, 0.8328], ["Pr", 0.0489, 0.1133, 0.8615], ["O", 0.6522, 0.3031, 0.9651], ["Pr", 0.0176, 0.8737, 0.6635], ["O", 0.9226, 0.1901, 0.7427], ["Pr", 0.8031, 0.4555, 0.931], ["Pr", 0.9077, 0.1693, 0.7971], ["O", 0.7129, 0.1798, 0.9076], ["O", 0.5224, 0.9173, 0.7644], ["Pr", 0.4583, 0.1227, 0.6647], ["Hf", 0.8686, 0.669, 0.7215], ["O", 0.8534, 0.1985, 0.6323], ["Pr", 0.2344, 0.6739, 0.6687], ["O", 0.3488, 0.6692, 0.9636], ["Hf", 0.4879, 0.4124, 0.7322], ["Pr", 0.2704, 0.9867, 0.7324], ["Pr", 0.9971, 0.8652, 0.7942], ["Pr", 0.0288, 0.8812, 0.9313], ["O", 0.8352, 0.6644, 0.9612], ["O", 0.4649, 0.0872, 0.8546], ["O", 0.1397, 0.1764, 0.9111], ["Pr", 0.8109, 0.7242, 0.8627], ["O", 0.4563, 0.7006, 0.6879], ["O", 0.8766, 0.6108, 0.7615], ["O", 0.3405, 0.651, 0.6299], ["O", 0.7629, 0.685, 0.8127], ["O", 0.6875, 0.8578, 0.9653], ["Hf", 0.4729, 0.7726, 0.7285], ["Pr", 0.5504, 0.7154, 0.9296], ["O", 0.6802, 0.4959, 0.7067], ["O", 0.811, 0.7948, 0.6972], ["Pr", 0.4709, 0.0833, 0.928], ["O", 0.2108, 0.6177, 0.8682], ["O", 0.9194, 0.2319, 0.8488], ["Pr", 0.5948, 0.6148, 0.6671], ["O", 0.9874, 0.0216, 0.9647], ["O", 0.5105, 0.9898, 0.9663], ["O", 0.0073, 0.0335, 0.6317], ["Hf", 0.8849, 0.9855, 0.7278], ["O", 0.8276, 0.6612, 0.6353], ["Pr", 0.7625, 0.4708, 0.8013], ["O", 0.4686, 0.8457, 0.9024], ["O", 0.8364, 0.9391, 0.7721], ["O", 0.9999, 0.6582, 0.6929], ["Pr", 0.1902, 0.6466, 0.9278]]}, "definitions": "The barrier for holes is the channel's valence edge less the insulator's, and that for electrons is the insulator's conduction edge less the channel's. By our own rule, the glass's valence edge passes over one filled level for every 20 anions, which in oxides usually puts it 0.2 to 0.7 eV under the highest, and with nitrogen can put it further. Its conduction edge passes over up to as many empty levels that are spread over fewer than ten atoms.", "notes_on_the_results": {"caveats": ["Half or more of this design's stacks partly crystallised, so its mean barriers aren't those of a wholly amorphous insulator."]}, "run_times": ["r²SCAN and HSE06 on the channel's crystal in our DFT code (8 atoms): 8 s on 16 vCPUs (Intel Xeon).", "melt, quench and vibrations of the glass with PET-MAD, 6 runs (91 atoms): 1,453 to 1,594 s each on 4 vCPUs (AMD EPYC).", "r²SCAN relaxation of the glass in our DFT code, 6 runs (91 atoms): 273 to 526 s each on 16 vCPUs (AMD EPYC, Intel Xeon).", "levels of the glass in our DFT code, once with HSE06 and twice with dielectric-dependent PBE0, 6 runs (91 atoms): 202 to 621 s each on 16 vCPUs (AMD EPYC, Intel Xeon).", "melt and quench of the insulator on the channel with PET-MAD, 10 runs (271 atoms): 1,224 to 1,669 s each on 16 vCPUs (AMD EPYC).", "r²SCAN relaxation of the stack in our DFT code, 10 runs (367 atoms): 248 to 739 s each on 16 vCPUs (AMD EPYC, Intel Xeon)."]}